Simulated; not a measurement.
{"formula": "KRe2O4F7", "space_group": "P2/c", "property": "effective masses", "method": {"name": "r²SCAN+rVV10 without spin–orbit coupling or phonons, as the bare bands' conductivity masses, averaged over each edge's carriers at 300 K", "program": "The DFT code and BoltzTraP2 26.3.1"}, "notes": ["The layers lie in the ab plane.", "A carrier's mass is the harmonic mean over directions.", "The distance to the next band is the least at one k-point, among the states within 0.1 eV of the edge.", "Spin–orbit coupling on its heavy atoms can change the masses markedly.", "Values are capped at 50 mₑ. A heavier mass is only rough, and the interpolation's noise can make it far too light.", "Coordinates of k are in the reciprocal axes of the conventional cell.", "The remaining notes are on the crystal's structure and ground state.", "The gap of a halide in r²SCAN+rVV10 is typically 25 to 35% too narrow, by our tests."], "caution": "Some of these results are doubtful; see the notes after them.", "values": {"electron_mass_mₑ": 6.2, "electron_masses_by_direction_mₑ": {"along b": 3.6, "at 3° from a": 5.4, "at 3° from the normal to the ab plane": 48}, "electron_mass_within_layers_mₑ": 4.3, "electron_density_of_states_mass_mₑ": 5.8, "effective_density_of_conduction_states_at_300_K_per_cm3": 3.5e+20, "conduction_bottom_at": "zone-boundary point k = (0, 0.5, 0)", "distance_to_the_next_conduction_band_eV": 0.0, "hole_mass_mₑ": 5.8, "hole_masses_by_direction_mₑ": {"at 22° from [101]": 2.5, "at 27° from a": 8.8, "along b": "over 50"}, "hole_mass_within_layers_mₑ": 11, "hole_density_of_states_mass_mₑ": 9.2, "effective_density_of_valence_states_at_300_K_per_cm3": 7e+20, "valence_top_at": "zone-boundary point k = (0, 0.5, 0)", "distance_to_the_next_valence_band_eV": 0.0}, "structure": {"cell": {"a": 5.413, "b": 4.932, "c": 14.883, "beta": 105.39}, "sites": [["K", "2e", 0, 0.1629, 0.25], ["Re", "4g", 0.3737, 0.2563, 0.6085], ["O", "4g", 0.2502, 0.3907, 0.5028], ["O", "4g", 0.3615, 0.0926, 0.9032], ["F", "2f", 0.5, 0.8989, 0.25], ["F", "4g", 0.1183, 0.3799, 0.6682], ["F", "4g", 0.1736, 0.0564, 0.0941], ["F", "4g", 0.4501, 0.4386, 0.3351]], "relaxed_in": "r²SCAN+rVV10", "starting_structure": "a measured one from the Crystallography Open Database"}, "ground_state": {"method": "r²SCAN+rVV10", "program": "dft", "energy_above_hull_meV_per_atom": 0, "magnetic_order": "none"}, "notes_on_the_results": {"notes": ["Holes, whose edge lies at the zone-boundary point k = (0, 0.5, 0): 2.51 mₑ at 22° from [101], 8.81 at 27° from a and 170 along b, with a harmonic mean of 5.79. Within the layers the mass runs from 5.75 mₑ along a to 170 along b, with a harmonic mean of 11.1, or 10.3 with the heavier counted as 50. Their density-of-states mass, with all bands and valleys, is 9.20 mₑ. At the edge's own wavevector, the next band lies 0.19 eV lower. Among the states within 0.1 eV of the edge, that vertical distance falls to zero.", "The remaining notes are on the crystal's structure and ground state.", "Its volume ends 8% smaller than in the measured structure from which it began. The calculation leaves out thermal and zero-point expansion."], "on_the_method": {"known_error": "We have no test on bands as narrow as its electrons' and holes', whose masses depend strongly on the functional, and whose real carriers often hop as small polarons."}}, "run_times": {"this_property": ["r²SCAN+rVV10 single point with band energies, 7 runs (28 atoms, 32 k-points): from 6 s (bands at 1 k-point) to 45 s (bands at 320 k-points) on 16 vCPUs (AMD EPYC), summing to 3.5 min.", "BoltzTraP2, band interpolation and Boltzmann transport (28 atoms, 12 bands, 691 irreducible k-points): 24 s on 4 vCPUs (Intel Xeon).", "Together these used 57 vCPU-minutes."]}}